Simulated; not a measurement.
{"formula": "RbNa2NbO4", "space_group": "I-42m", "property": "electric field gradients and quadrupole couplings", "method": {"name": "r²SCAN", "program": "dft", "known_error": "In our tests on 74 crystals, 83 quadrupole couplings of various elements lay typically 10% from the measured ones, and within 25% four times in five, though small ones can be far off."}, "notes": ["The gradients are for atoms at rest. Vzz is the tensor's principal value of largest size. A coupling is the size of eQVzz/h, for the isotope's tabulated quadrupole moment Q (Stone, IAEA, INDC(NDS)-0833, 2021).", "The remaining notes are on the crystal's structure and ground state.", "In a wide-gap oxide of Ti, V, Nb, Ta, Mo or W, the gap in r²SCAN is typically 0 to 15% below the measured edge of absorption, by our tests."], "structure": {"cell": {"a": 5.923, "c": 7.642}, "sites": [["Rb", "2a", 0, 0, 0], ["Na", "4d", 0, 0.5, 0.25], ["Nb", "2b", 0, 0, 0.5], ["O", "8i", 0.1814, 0.1814, 0.3603]], "relaxed_in": "r²SCAN", "starting_structure": "a calculated one from the Alexandria database"}, "values": {"sites": {"Rb": {"Vzz_1e21_V_per_m2": -0.55, "asymmetry": 0.0, "isotope": "87Rb", "quadrupole_coupling_size_MHz": 1.77, "highest_NQR_line_MHz": 0.886}, "Na": {"Vzz_1e21_V_per_m2": 1.96, "asymmetry": 0.0, "Vzz_axis": "along c", "isotope": "23Na", "quadrupole_coupling_size_MHz": 4.94, "highest_NQR_line_MHz": 2.47}, "Nb": {"Vzz_1e21_V_per_m2": -0.51, "asymmetry": 0.0, "isotope": "93Nb", "quadrupole_coupling_size_MHz": 3.98, "highest_NQR_line_MHz": 0.664}, "O": {"Vzz_1e21_V_per_m2": -0.54, "asymmetry": 0.06, "isotope": "17O", "quadrupole_coupling_size_MHz": 0.333, "highest_NQR_line_MHz": 0.1}}}, "ground_state": {"method": "r²SCAN", "program": "dft", "energy_above_hull_meV_per_atom": 20, "magnetic_order": "none"}, "run_times": {"this_property": ["r²SCAN single point with electric field gradients (8 atoms, 7×7×7 k-mesh): 9 s on 4 vCPUs (Intel Xeon)."]}}